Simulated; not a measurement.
{"formula": "Ca2HfZrN4", "space_group": "P2/m", "property": "Raman spectrum", "method": {"name": "harmonic modes at Γ, from force constants, Born charges and Raman tensors by perturbation theory in r²SCAN, with Placzek's formula for a powder's areas at 532 nm and 300 K, off resonance", "program": "The DFT code, with our own scripts for the modes, their symmetries and their areas", "known_error": "In our tests on 40 insulators, half of 110 measured Raman lines were met within 1.4%, and nine in ten within 7%; the line of largest area was the one that is measured strongest in 8 of 10 crystals (whose spectra we took from memory), and no efficiency was set against a measured one."}, "notes": ["Strongest means of largest area. Widths aren't calculated, and a narrow line may stand taller.", "Only a few kinds of bond are examined in naming a mode's motion, so it may also stretch others.", "The values leave out spin–orbit coupling."], "caution": "Some of these results are doubtful; see the notes after them.", "structure": {"cell": {"a": 5.706, "b": 3.294, "c": 5.904, "beta": 108.8}, "sites": [["Ca", "1a", 0, 0, 0], ["Ca", "1e", 0.5, 0.5, 0], ["Hf", "1f", 0, 0.5, 0.5], ["Zr", "1g", 0.5, 0, 0.5], ["N", "2m", 0.236, 0, 0.7137], ["N", "2n", 0.26, 0.5, 0.2859]], "relaxed_in": "r²SCAN", "starting_structure": "a calculated one from the Alexandria database"}, "values": {"lines_allowed_by_symmetry": 6, "strongest_line_cm-1": 624, "strongest_line_percent_of_area": 76, "strongest_line_efficiency_1e-9_per_cm_per_sr": 990, "total_efficiency_1e-9_per_cm_per_sr": 1300, "lines": [{"frequency_cm-1": 429, "symmetry": "Bg", "area_percent_of_strongest": "<1", "kinetic_energy_and_motion": "N 100%; stretches Hf–N and Zr–N"}, {"frequency_cm-1": 439, "symmetry": "Ag", "area_percent_of_strongest": "<1", "kinetic_energy_and_motion": "N 100%"}, {"frequency_cm-1": 448, "symmetry": "Ag", "area_percent_of_strongest": 11, "kinetic_energy_and_motion": "N 100%; stretches Zr–N and Hf–N"}, {"frequency_cm-1": 448, "symmetry": "Bg", "area_percent_of_strongest": 11, "kinetic_energy_and_motion": "N 100%"}, {"frequency_cm-1": 624, "symmetry": "Ag", "area_percent_of_strongest": 100, "kinetic_energy_and_motion": "N 100%"}, {"frequency_cm-1": 631, "symmetry": "Ag", "area_percent_of_strongest": 10, "kinetic_energy_and_motion": "N 100%"}], "optical_modes_by_where_symmetry_allows_them": {"Raman": "4Ag + 2Bg", "infrared": "5Au + 10Bu"}, "mean_electronic_permittivity": 8.35}, "ground_state": {"method": "r²SCAN", "program": "dft", "energy_above_hull_meV_per_atom": 1, "magnetic_order": "none"}, "notes_on_the_results": {"notes": ["In the vibration at 624 cm⁻¹, with the largest move of an atom taken as 0.1 Å, the first-order changes of length include +0.05 Å for Hf–N (2.24 Å long), +0.05 Å for Zr–N (2.25 to 2.26 Å long) and −0.06 Å for Ca–N (2.48 to 2.49 Å long).", "For the three strongest lines, the sites with at least 15% of the kinetic energy are: N1 (51%) and N2 (49%) in the Ag line at 624 cm⁻¹; N2 (51%) and N1 (49%) in the Bg line at 448 cm⁻¹; N1 (51%) and N2 (49%) in the Ag line at 448 cm⁻¹. An element's sites are numbered in the structure's order.", "With a least direct gap of only 0.84 eV in r²SCAN, the Raman strengths are rough, and in our test a gap of 1.2 eV gave ZnO the wrong strongest line. They grow fast as a gap narrows, so any error in the gap shows in them, and a laser of 2.33 eV that is near the real gap, or above it, gives other strengths, by resonance.", "A separate calculation of its harmonic spectrum, by frozen waves, found no imaginary mode at its own wavevectors.", "The remaining notes are on the crystal's structure and ground state.", "At its size, the gap in r²SCAN is typically 20 to 40% too narrow, by our tests, and can be under half the real one."]}, "run_times": {"this_property": ["r²SCAN DFPT Γ-point phonons, permittivity and Born charges with their ground state (8 atoms, 240 k-points, 728-point k-mesh for the density and further k-points of its own for the field's response): 3.0 min on 16 vCPUs (Intel Xeon).", "r²SCAN DFPT Raman tensors and χ⁽²⁾ with their ground state (8 atoms, 112 k-points, 1,440-point k-mesh for the density and further k-points of its own for the field's response): 22 min on 16 vCPUs (Intel Xeon).", "Together these used 6.7 vCPU-hours."]}}